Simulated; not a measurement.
{"material": "amorphous Si₈₄Ba₆Al₅B₅ oxynitride with 80% N", "nominal_atomic_percent": {"Al": 2.13, "B": 2.13, "Ba": 2.55, "N": 45.96, "O": 11.49, "Si": 35.74}, "how_its_cells_were_made": "The learned potential PET-MAD-S 1.6 cooled 6 melts of about 101 atoms (starting temperature 4000 to 4400 K) at 110 to 120 K/ps, with its pressure corrected to DFT's, to 45% of their starting temperature, and then to 300 K in a few ps. VASP, in r²SCAN+rVV10 without spin, then relaxed each glass's atoms and volume at 0 K. Springs kept the hot anions from pairing. So fast a quench leaves more disorder than a real glass has, and the composition may really crystallise or unmix.", "cell": "Number 5 of 6. One cell's values scatter about the glass's.", "atoms_in_the_cell": {"Al": 2, "B": 2, "Ba": 3, "N": 46, "O": 12, "Si": 36}, "structure": {"method": "A learned potential's quench, last relaxed in r²SCAN+rVV10 by our DFT code.", "cubic_cell_side_angstrom": 10.721, "positions_angstrom": {"Al": [[0.03, 2.49, 8.02], [1.25, 10.26, 8.96]], "B": [[3.81, 10.23, 10.15], [8.44, 1.3, 10.62]], "Ba": [[1.7, 4.97, 2.6], [3.35, 2.49, 0.28], [9.42, 5.74, 4.97]], "N": [[9.56, 9.18, 3.0], [4.76, 5.02, 7.55], [1.3, 2.52, 6.7], [7.47, 4.97, 9.11], [4.11, 5.99, 1.4], [9.01, 6.89, 7.55], [8.22, 9.63, 7.47], [1.01, 3.34, 9.35], [5.3, 4.46, 10.17], [8.41, 0.12, 9.88], [7.33, 0.13, 3.87], [2.88, 9.3, 4.98], [10.33, 0.66, 4.61], [6.23, 0.77, 8.7], [0.08, 3.44, 4.25], [4.39, 7.06, 9.28], [6.49, 3.36, 7.1], [1.45, 5.25, 5.56], [10.65, 3.78, 1.35], [7.1, 6.59, 0.64], [6.54, 8.99, 10.08], [9.11, 2.52, 10.58], [9.4, 3.85, 7.46], [7.54, 8.18, 5.04], [1.65, 10.41, 2.76], [3.43, 7.11, 6.4], [6.03, 7.82, 7.51], [3.11, 1.33, 4.94], [1.14, 6.37, 8.13], [3.69, 8.74, 1.71], [5.0, 7.48, 3.89], [7.23, 1.07, 0.87], [7.81, 4.36, 1.35], [0.76, 7.95, 6.32], [6.72, 9.01, 2.11], [4.66, 10.56, 3.38], [0.91, 8.19, 1.22], [1.87, 10.56, 7.2], [2.39, 10.26, 10.48], [4.23, 9.79, 8.75], [6.52, 5.63, 5.55], [10.62, 8.99, 8.81], [4.88, 10.68, 0.35], [10.16, 5.26, 9.75], [8.86, 2.1, 2.73], [5.8, 0.16, 6.28]], "O": [[10.57, 0.76, 8.62], [8.41, 2.89, 5.12], [5.67, 2.07, 4.18], [2.55, 5.22, 10.15], [9.6, 6.53, 2.13], [3.74, 1.58, 7.63], [3.47, 2.93, 2.76], [7.4, 6.3, 3.26], [2.68, 7.08, 3.59], [4.27, 3.88, 5.18], [8.92, 8.46, 0.55], [8.38, 1.42, 7.12]], "Si": [[1.15, 5.12, 9.28], [1.75, 9.28, 6.2], [1.02, 3.69, 5.56], [6.89, 5.03, 10.72], [8.07, 5.95, 1.87], [8.12, 2.98, 6.71], [6.0, 4.32, 8.5], [7.83, 9.21, 3.59], [9.69, 2.18, 4.27], [7.31, 8.25, 0.63], [5.52, 4.44, 6.1], [1.82, 6.49, 6.57], [10.07, 8.09, 1.64], [3.96, 7.22, 2.45], [5.35, 8.46, 9.02], [9.4, 10.19, 8.68], [10.62, 7.61, 7.86], [5.79, 0.48, 4.57], [5.06, 9.77, 1.88], [10.43, 3.63, 10.43], [3.59, 7.73, 4.81], [7.22, 0.31, 7.33], [4.08, 5.82, 10.47], [4.67, 6.69, 7.57], [4.09, 2.61, 4.18], [2.08, 9.35, 1.3], [6.47, 6.86, 4.48], [7.66, 8.09, 6.89], [3.0, 10.64, 3.91], [4.84, 0.38, 7.79], [0.04, 10.36, 3.44], [2.48, 1.34, 6.57], [6.58, 0.03, 10.25], [7.59, 1.09, 2.49], [9.02, 5.27, 8.45], [9.09, 3.22, 1.48]]}}, "density": {"method": "The volume that VASP's r²SCAN+rVV10 gave after the learned potential's quench.", "known_error": "It was 4% from the measured density (root mean square) in 45 oxide glasses and dense films.", "g_per_cm3": 3.15}, "thermal_conductivity": {"method": "Calculated by the harmonic theory of Allen and Feldman, in r²SCAN+rVV10 without spin, by our plane-wave PAW DFT code. That relaxed the cell's atoms again at its volume, to 0.003 eV/Å, and found its force constants by perturbation theory, at 500 eV and Γ. They were interpolated to 4×4×4 wavevectors, with the long-ranged forces of the Born charges. A mode's diffusivity sums its couplings to the others by the heat flux, and we gave that sum's delta function a Gaussian's standard deviation of 1.7 meV, which is four spacings of the lower half of the modes. The modes have Bose–Einstein statistics, and the structure is frozen at every temperature. Anharmonicity, the long free paths of sound waves, any electrons' heat and a film's interfaces are left out.", "known_error": "It usually reads low, and it failed its check on films. For about 55 bulk oxide glasses at room temperature, it gave a median 0.8 of the measured value, and 0.65 to 1.1 for eight in ten. About a quarter of those were measured as diffusivities, which we multiplied by our own heat capacities. For 19 oxide and nitride films the median was 0.8 too, but that range was 0.5 to 1.6, and it predicted the changes between one laboratory's films no better than assuming none. In–Zn and In–Ga–Zn oxides read 0.45 to 0.75, and no oxide of Hf or Zr could be checked. Other temperatures are nearly unchecked, and the cold values can be much lower still, as Si₃N₄'s was at 100 K.", "at_300_k_w_per_m_k": 1.05, "along_x_y_and_z_at_300_k_w_per_m_k": [1.06, 0.978, 1.11], "by_temperature_w_per_m_k": {"100 K": 0.395, "150 K": 0.629, "200 K": 0.809, "250 K": 0.944, "300 K": 1.05, "400 K": 1.19, "500 K": 1.27, "600 K": 1.33}}, "dielectric_response": {"method": "Perturbation theory in r²SCAN+rVV10 by our DFT code, on a shifted 2×2×2 mesh, with the ions' part from the harmonic modes at Γ. One soft mode can dominate that part in a cell.", "known_error": "These weren't themselves checked against measurements. In 356 oxide cells both constants were a median 2% above those of a method in VASP, whose static constant erred by about 25% against measured oxides. That one was 1.6 to 1.8 times too high for five of nine films with much La or Zr, and only 0.4 to 0.6 of the four highest measured constants, those of Nb₂O₅, SrTa₂O₆, LaLuO₃ and a bismuth borate.", "electronic_dielectric_constant": 3.74, "static_dielectric_constant": 8.21, "mean_born_charges_e": {"Al": 2.83, "B": 2.02, "Ba": 2.73, "N": -2.34, "O": -2.05, "Si": 3.17}}, "run_times": ["r²SCAN+rVV10 relaxation, perturbation theory with a field and Allen–Feldman sums in our DFT code (101 atoms): 427 s on 16 vCPUs (AMD EPYC)."]}